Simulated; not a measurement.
{"formula": "Mg2GeO4", "space_group": "Pnma", "property": "phonon spectrum", "method": {"name": "harmonic phonons by finite displacements in r²SCAN", "program": "The DFT code for the forces and phonopy 4.13 for the interpolation, with our own scripts for the force constants and sums", "known_error": "In our tests of r²SCAN on insulators without moments, the highest optical frequency at Γ, without any longitudinal shift, was typically 1.3% from the measured one (91 crystals) and the entropy at 298 K 1.2% (62), with nine in ten within about 6 and 4%, but one soft polar mode was 30% too low."}, "notes": ["The force constants are from frozen waves at 12 distinct wavevectors, on a superlattice that is at least 12 Å across.", "The LO–TO splitting is from Born charges and ε∞ found by perturbation theory with r²SCAN.", "The optical frequencies at Γ are without the shift of the longitudinal modes.", "The sums over the modes are given whether or not the crystal survives to each temperature, and leave out anharmonicity and thermal expansion.", "An instability between the calculated wavevectors could be missed, as could a weak one to a uniform strain.", "The Debye temperature is that of a Debye spectrum with the same mean frequency, and can lie far from the usual one, which rests on the sound waves.", "The dispersion's lines are in the reciprocal axes of the conventional cell, and run from Γ up to the wave that doubles the primitive cell. A point with * is interpolated, which is least sure for the lowest branches, and can make a real mode imaginary. At ζ = 0 the longitudinal modes have their shift for that direction.", "Wavevectors q are in the reciprocal axes of the conventional cell.", "The remaining notes are on the crystal's structure and ground state.", "A real form can lie above another if it is made at high pressure or temperature. DFT can also misrank two forms, as r²SCAN puts rutile above anatase, and hcp Co above bcc.", "The gap in r²SCAN is typically 20 to 30% too narrow, by our tests."], "structure": {"cell": {"a": 10.292, "b": 6.023, "c": 4.913}, "sites": [["Mg", "4a", 0, 0, 0], ["Mg", "4c", 0.2243, 0.25, 0.4928], ["Ge", "4c", 0.4053, 0.25, 0.9356], ["O", "4c", 0.06, 0.25, 0.7292], ["O", "4c", 0.4082, 0.25, 0.2883], ["O", "8d", 0.1647, 0.521, 0.2661]], "relaxed_in": "r²SCAN", "starting_structure": "a calculated one from the Materials Project"}, "values": {"has_imaginary_modes": false, "highest_frequency_cm-1": 869, "optical_frequencies_at_gamma_cm-1": [79, 118, 137, 146, 150, 164, 166, 166, 166, 179, 205, 208, 233, 233, 233, 237, 262, 269, 269, 277, 278, 279, 279, 281, 286, 294, 297, 310, 323, 329, 342, 351, 352, 355, 355, 357, 357, 376, 384, 388, 389, 390, 390, 400, 403, 415, 418, 419, 428, 430, 441, 446, 450, 455, 456, 460, 479, 479, 496, 501, 501, 502, 515, 519, 540, 674, 682, 702, 702, 702, 723, 724, 755, 756, 763, 767, 776, 794, 795, 797, 802], "highest_longitudinal_frequency_at_gamma_cm-1": 869, "frequencies_at_zone_boundary_cm-1": {"q = (1/2, 0, 0)": [56, 56, 68, 68, 106, 106, 140, 140, 165, 165, 173, 173, 197, 197, 221, 221, 229, 229, 251, 251, 265, 265, 272, 272, 280, 280, 288, 288, 298, 298, 319, 319, 342, 342, 352, 352, 359, 359, 361, 361, 383, 383, 390, 390, 401, 401, 405, 405, 406, 406, 430, 430, 438, 438, 457, 457, 464, 464, 477, 477, 488, 488, 509, 509, 518, 518, 532, 532, 678, 678, 702, 702, 724, 724, 755, 755, 762, 762, 780, 780, 794, 794, 804, 804], "q = (0, 1/2, 0)": [109, 109, 114, 114, 136, 136, 145, 145, 172, 172, 179, 179, 199, 199, 207, 207, 238, 238, 251, 251, 254, 254, 281, 281, 282, 282, 287, 287, 304, 304, 332, 332, 337, 337, 351, 351, 363, 363, 371, 371, 377, 377, 381, 381, 397, 397, 401, 401, 407, 407, 424, 424, 428, 428, 434, 434, 453, 453, 470, 470, 495, 495, 499, 499, 534, 534, 538, 538, 680, 680, 688, 688, 749, 749, 757, 757, 770, 770, 781, 781, 795, 795, 798, 798], "q = (0, 0, 1/2)": [113, 113, 125, 125, 127, 127, 147, 147, 151, 151, 180, 180, 206, 206, 207, 207, 229, 229, 242, 242, 270, 270, 270, 270, 280, 280, 295, 295, 298, 298, 303, 303, 321, 321, 337, 337, 356, 356, 365, 365, 368, 368, 372, 372, 373, 373, 392, 392, 396, 396, 419, 419, 437, 437, 440, 440, 474, 474, 488, 488, 493, 493, 496, 496, 523, 523, 568, 568, 687, 687, 710, 710, 712, 712, 714, 714, 765, 765, 767, 767, 816, 816, 842, 842], "q = (1/2, 0, 1/2)": [115, 115, 126, 126, 136, 136, 141, 141, 152, 152, 181, 181, 202, 202, 206, 206, 233, 233, 250, 250, 266, 266, 267, 267, 275, 275, 289, 289, 306, 306, 310, 310, 311, 311, 339, 339, 356, 356, 363, 363, 370, 370, 371, 371, 378, 378, 390, 390, 396, 396, 419, 419, 437, 437, 443, 443, 476, 476, 488, 488, 492, 492, 493, 493, 526, 526, 565, 565, 694, 694, 706, 706, 710, 710, 714, 714, 765, 765, 767, 767, 818, 818, 839, 839], "q = (1/2, 1/2, 0)": [118, 118, 118, 118, 131, 131, 131, 131, 171, 171, 171, 171, 206, 206, 206, 206, 252, 252, 252, 252, 264, 264, 264, 264, 283, 283, 283, 283, 318, 318, 318, 318, 345, 345, 345, 345, 364, 364, 364, 364, 381, 381, 381, 381, 395, 395, 395, 395, 418, 418, 418, 418, 432, 432, 432, 432, 463, 463, 463, 463, 497, 497, 497, 497, 535, 535, 535, 535, 684, 684, 684, 684, 752, 752, 752, 752, 777, 777, 777, 777, 796, 796, 796, 796], "q = (0, 1/2, 1/2)": [130, 130, 145, 145, 162, 162, 169, 169, 190, 190, 203, 203, 206, 206, 207, 207, 231, 231, 232, 232, 245, 245, 250, 250, 271, 271, 289, 289, 293, 293, 304, 304, 314, 314, 343, 343, 345, 345, 363, 363, 379, 379, 382, 382, 388, 388, 392, 392, 415, 415, 420, 420, 441, 441, 444, 444, 453, 453, 465, 465, 492, 492, 506, 506, 532, 532, 543, 543, 682, 682, 702, 702, 736, 736, 739, 739, 760, 760, 768, 768, 818, 818, 824, 824], "q = (1/2, 1/2, 1/2)": [131, 131, 131, 131, 165, 165, 165, 165, 200, 200, 200, 200, 213, 213, 213, 213, 223, 223, 223, 223, 262, 262, 262, 262, 268, 268, 268, 268, 297, 297, 297, 297, 335, 335, 335, 335, 353, 353, 353, 353, 380, 380, 380, 380, 388, 388, 388, 388, 418, 418, 418, 418, 440, 440, 440, 440, 462, 462, 462, 462, 499, 499, 499, 499, 538, 538, 538, 538, 692, 692, 692, 692, 738, 738, 738, 738, 764, 764, 764, 764, 821, 821, 821, 821]}, "dispersion_cm-1": {"(ζ, 0, 0)": {"ζ = 0": [0, 0, 0, 79, 118, 137, 146, 150, 164, 166, 166, 166, 179, 205, 208, 233, 233, 233, 237, 269, 269, 271, 277, 278, 279, 279, 281, 286, 293, 297, 310, 323, 329, 342, 351, 352, 355, 357, 357, 372, 384, 387, 389, 390, 390, 400, 403, 415, 418, 419, 426, 430, 431, 441, 450, 455, 456, 460, 478, 479, 496, 501, 501, 502, 515, 517, 530, 540, 674, 682, 702, 702, 723, 724, 755, 756, 759, 767, 776, 783, 794, 795, 802, 805], "ζ = 1/4*": [31, 34, 55, 73, 100, 138, 143, 144, 157, 168, 169, 177, 178, 205, 212, 230, 230, 234, 238, 267, 267, 270, 271, 271, 279, 284, 284, 286, 295, 298, 314, 322, 339, 341, 349, 351, 353, 357, 362, 371, 382, 385, 388, 391, 397, 399, 402, 405, 414, 419, 427, 428, 433, 440, 456, 458, 459, 459, 475, 481, 490, 494, 504, 511, 513, 519, 530, 538, 675, 681, 702, 702, 723, 724, 755, 756, 760, 766, 778, 782, 794, 795, 802, 805], "ζ = 1/2": [56, 56, 68, 68, 106, 106, 140, 140, 165, 165, 173, 173, 197, 197, 221, 221, 229, 229, 251, 251, 265, 265, 272, 272, 280, 280, 288, 288, 298, 298, 319, 319, 342, 342, 352, 352, 359, 359, 361, 361, 383, 383, 390, 390, 401, 401, 405, 405, 406, 406, 430, 430, 438, 438, 457, 457, 464, 464, 477, 477, 488, 488, 509, 509, 518, 518, 532, 532, 678, 678, 702, 702, 724, 724, 755, 755, 762, 762, 780, 780, 794, 794, 804, 804]}, "(0, ζ, 0)": {"ζ = 0": [0, 0, 0, 79, 118, 137, 146, 150, 164, 166, 166, 166, 179, 205, 208, 233, 233, 233, 237, 262, 269, 270, 278, 279, 279, 281, 281, 293, 293, 297, 310, 323, 329, 342, 351, 352, 355, 355, 357, 358, 376, 384, 388, 390, 390, 400, 403, 415, 418, 419, 422, 428, 430, 446, 450, 451, 456, 460, 479, 479, 496, 501, 501, 502, 515, 519, 536, 540, 674, 682, 702, 702, 723, 724, 755, 756, 763, 767, 776, 794, 795, 797, 802, 805], "ζ = 1/4*": [55, 56, 98, 111, 125, 140, 145, 158, 161, 163, 167, 180, 189, 198, 210, 218, 240, 240, 248, 254, 254, 268, 268, 272, 278, 284, 288, 295, 298, 300, 310, 334, 342, 348, 354, 354, 355, 361, 362, 369, 371, 376, 385, 387, 394, 394, 401, 402, 414, 420, 424, 426, 433, 434, 439, 446, 450, 461, 474, 475, 486, 495, 504, 505, 524, 531, 538, 538, 675, 683, 691, 695, 737, 738, 755, 756, 767, 768, 778, 792, 793, 797, 799, 802], "ζ = 1/2": [109, 109, 114, 114, 136, 136, 145, 145, 172, 172, 179, 179, 199, 199, 207, 207, 238, 238, 251, 251, 254, 254, 281, 281, 282, 282, 287, 287, 304, 304, 332, 332, 337, 337, 351, 351, 363, 363, 371, 371, 377, 377, 381, 381, 397, 397, 401, 401, 407, 407, 424, 424, 428, 428, 434, 434, 453, 453, 470, 470, 495, 495, 499, 499, 534, 534, 538, 538, 680, 680, 688, 688, 749, 749, 757, 757, 770, 770, 781, 781, 795, 795, 798, 798]}, "(0, 0, ζ)": {"ζ = 0": [0, 0, 0, 79, 118, 137, 146, 150, 164, 166, 166, 166, 179, 205, 208, 233, 233, 233, 237, 262, 269, 269, 277, 278, 279, 279, 285, 286, 294, 297, 310, 323, 329, 342, 351, 352, 355, 355, 357, 357, 376, 385, 388, 389, 390, 400, 403, 409, 418, 419, 428, 430, 438, 441, 446, 450, 455, 459, 460, 479, 496, 500, 501, 502, 515, 519, 540, 592, 674, 682, 702, 702, 702, 723, 724, 755, 756, 763, 767, 778, 794, 797, 802, 869], "ζ = 1/4": [67, 71, 99, 130, 136, 138, 139, 144, 150, 164, 166, 180, 188, 201, 215, 215, 219, 230, 232, 264, 266, 267, 268, 272, 279, 282, 282, 292, 295, 301, 304, 318, 321, 338, 340, 352, 353, 356, 356, 364, 365, 379, 379, 389, 390, 390, 398, 404, 405, 409, 419, 430, 434, 438, 442, 452, 458, 470, 470, 474, 479, 499, 500, 509, 525, 533, 539, 587, 678, 688, 699, 704, 706, 718, 722, 742, 760, 762, 764, 770, 804, 810, 821, 861], "ζ = 1/2": [113, 113, 125, 125, 127, 127, 147, 147, 151, 151, 180, 180, 206, 206, 207, 207, 229, 229, 242, 242, 270, 270, 270, 270, 280, 280, 295, 295, 298, 298, 303, 303, 321, 321, 337, 337, 356, 356, 365, 365, 368, 368, 372, 372, 373, 373, 392, 392, 396, 396, 419, 419, 437, 437, 440, 440, 474, 474, 488, 488, 493, 493, 496, 496, 523, 523, 568, 568, 687, 687, 710, 710, 712, 712, 714, 714, 765, 765, 767, 767, 816, 816, 842, 842]}}, "density_of_states": {"bin_width_cm-1": 50, "percent_of_modes": [0, 1, 7, 7, 7, 12, 8, 14, 10, 8, 6, 1, 0, 4, 5, 6, 4, 0]}, "mean_frequency_cm-1": 408, "mean_frequency_by_element_cm-1": {"Mg": 320, "Ge": 304, "O": 477}, "debye_temperature_of_the_mean_frequency_K": 782, "widest_gap_cm-1": 82, "branch_groups": [{"branches": 68, "range_cm-1": [0, 592], "kinetic_energy_percent": {"O": 50, "Mg": 35, "Ge": 15}}, {"branches": 16, "range_cm-1": [674, 869], "kinetic_energy_percent": {"O": 86, "Ge": 12}}], "zero_point_energy_meV_per_atom": 75.8, "vibrational_free_energy_meV_per_atom": {"50 K": 76, "100 K": 75, "200 K": 69, "298 K": 56, "600 K": -17, "1000 K": -168}, "vibrational_entropy_J_per_K_mol_atoms": {"50 K": 0.5, "100 K": 2.7, "200 K": 9.2, "298 K": 15.6, "600 K": 30.1, "1000 K": 42.1}, "isochoric_heat_capacity_J_per_K_mol_atoms": {"50 K": 1.4, "100 K": 5.7, "200 K": 13.6, "298 K": 18.0, "600 K": 22.7, "1000 K": 24.1}, "isochoric_specific_heat_at_298_K_J_per_g_K": 0.68, "mean_on_site_force_constant_N_per_m": {"Mg": 164, "Ge": 616, "O": 253}, "rms_displacement_along_one_axis_at_298_K_Å": {"Mg": 0.074, "Ge": 0.062, "O": 0.074}, "rms_displacement_along_one_axis_at_0_K_Å": {"Mg": 0.05, "Ge": 0.035, "O": 0.053}, "rms_displacement_by_axis_at_298_K_Å": {"Mg": {"a": 0.077, "b": 0.074, "c": 0.072}, "Ge": {"a": 0.066, "b": 0.066, "c": 0.053}, "O": {"a": 0.077, "b": 0.076, "c": 0.069}}}, "measured": ["Measured on Mg2GeO4 (Fd-3m): highest zone-centre phonon 777 cm⁻¹ (powder, Raman)."], "ground_state": {"method": "r²SCAN", "program": "dft", "energy_above_hull_meV_per_atom": 18, "magnetic_order": "none"}, "notes_on_the_results": {"notes": ["The zone's boundary is listed only where a wave doubles the cell. The softest mode there has 43% of its kinetic energy on Ge, 33% on O and 25% on Mg, and moves the atoms mostly along b.", "The remaining notes are on the crystal's structure and ground state.", "The crystal lies 18 meV per atom above another structure of this formula, a measured one (COD 9010486) in space group Fd-3m."]}, "run_times": {"this_property": ["r²SCAN single point, 31 runs (28 atoms, 32 k-points): 19 to 27 s each on 4 vCPUs (AMD EPYC), summing to 13 min.", "r²SCAN single point, 84 runs (56 atoms, 16 k-points): 12 to 51 s each on 16 vCPUs (AMD EPYC), summing to 25 min.", "r²SCAN single point, 48 runs (112 atoms): from 24 s to 39 s (both of those: 8 k-points) on 16 vCPUs, summing to 22 min.", "r²SCAN DFPT permittivity and Born charges with their ground state (28 atoms, 36 k-points, further k-points of its own for the field's response): 15 s on 16 vCPUs (AMD EPYC).", "phonopy, phonon spectrum and thermal properties from given force constants (28 atoms): 5 s on 4 vCPUs (AMD EPYC).", "phonopy, phonon density of states from given force constants (28 atoms): 4 s on 4 vCPUs (AMD EPYC).", "phonopy, phonon dispersion from given force constants (28 atoms): 3 s on 4 vCPUs (AMD EPYC).", "Together these used 14 vCPU-hours."]}}